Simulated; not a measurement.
{"formula": "Y3Pd2AuIn3", "space_group": "P-62m", "property": "plasma frequency and Fermi velocity", "method": {"name": "r²SCAN", "program": "The DFT code and BoltzTraP2 26.3.1", "known_error": "In our tests on 28 metals, its plasma frequencies missed the measured ones by 13% in the median and were mostly too high, most of all in the magnets Fe and FeSn, at 1.7 and 2.6 times the measured."}, "notes": ["BoltzTraP2 interpolated the bands from 247 irreducible k-points. The sums over the Fermi surface are at 300 K, without spin–orbit coupling. The plasma frequency is Drude's, unscreened. All electrons are taken to have one mean free path λ, which isn't calculated. Correlations that make electrons heavier are left out."], "values": {"plasma_frequency_eV": 3.62, "rms_fermi_velocity_1e5_m_per_s": 4.57, "resistivity_times_mean_free_path_1e-16_ohm_m2": 19.4, "lowest_plasma_frequency_eV": 2.79, "highest_plasma_frequency_eV": 4.89, "resistivity_times_mean_free_path_along_best_axis_1e-16_ohm_m2": 11.6, "resistivity_times_mean_free_path_along_worst_axis_1e-16_ohm_m2": 29.4}, "structure": {"cell": {"a": 7.784, "c": 3.794}, "sites": [["Y", "3f", 0.4046, 0, 0], ["Pd", "2d", "1/3", "2/3", 0.5], ["Au", "1a", 0, 0, 0], ["In", "3g", 0.7301, 0, 0.5]], "relaxed_in": "r²SCAN", "starting_structure": "a calculated one from the Open Quantum Materials Database"}, "ground_state": {"method": "r²SCAN", "program": "dft", "energy_above_hull_meV_per_atom": 32, "magnetic_order": "none"}, "notes_on_the_results": {"notes": ["The plasma frequency is 2.79 eV in the ab plane and 4.89 along c, with a root mean square of 3.62. On their own k-mesh, these sums have 0.53 states per eV and atom at the Fermi level.", "The resistivity times λ is 29.4 × 10⁻¹⁶ Ω m² in the ab plane and 11.6 along c, with a harmonic mean of 19.4."]}, "run_times": {"this_property": ["r²SCAN single point with band energies (9 atoms, 275 k-points, bands at 49 k-points): 20 s on 4 vCPUs (AMD EPYC).", "r²SCAN single point with band energies, 4 runs (9 atoms, 275 k-points): from 14 s (bands at 108 k-points) to 28 s (bands at 320 k-points) on 16 vCPUs (AMD EPYC), summing to 78 s.", "BoltzTraP2, band interpolation and Boltzmann transport, 3 runs (9 atoms, 6 bands): from 6 s (247 irreducible k-points) to 8 s (49 irreducible k-points) on 4 vCPUs (AMD EPYC), summing to 21 s.", "Together these used 24 vCPU-minutes."]}}